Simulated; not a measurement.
{"formula": "NpRuSbH2", "space_group": "Cmcm", "property": "band gap", "method": {"name": "HSE06, without phonons or spin–orbit coupling", "program": "dft", "known_error": "In our tests HSE06 closed several narrow gaps, of up to 0.3 eV, and an optical one of 0.75 eV. A zero can also be false where the real crystal has a lower symmetry."}, "notes": ["The run keeps the crystal's symmetry, so it could miss a gap that needs orbitals or charges to order.", "The remaining notes are on the crystal's structure and ground state.", "A partly filled 5f shell has several states in r²SCAN, and a calculation can end in one that is up to 0.1 eV per atom above the lowest, with another gap and another ranking of the magnetic orders. In our tests, r²SCAN's volumes for metals with moments on uranium, plutonium or americium ran from 6% too small to 15% too large.", "The ground state's moments on neptunium are the spins alone, without the orbital moments that spin–orbit coupling brings. The real moments on neptunium, and their order, may be quite different, and in many such metals they vanish.", "DFT can miss strong correlation in the 5f bands of neptunium, so the real states at the Fermi level may be quite different.", "r²SCAN can give a metal moments that are too large, or that the real one lacks, and can choose the wrong order."], "caution": "The crystal's structure or ground state is in some doubt; see the notes after the results.", "structure": {"cell": {"a": 4.195, "b": 10.949, "c": 6.095}, "sites": [["Np", "4c", 0, 0.2934, 0.25], ["Ru", "4a", 0, 0, 0], ["Sb", "4c", 0, 0.5781, 0.25], ["H", "8f", 0, 0.1555, 0.5626]], "relaxed_in": "r²SCAN", "starting_structure": "a calculated one from the Alexandria database"}, "values": {"band_gap_eV": 0.0}, "ground_state": {"method": "r²SCAN", "program": "dft", "energy_above_hull_meV_per_atom": 12, "band_gap_eV": 0.0, "band_gap_with_spin_orbit_eV": 0.0, "magnetic_order": "ferromagnetic", "kind_of_order_is_decided_in_this_method": false}, "notes_on_the_results": {"notes": ["Neither spin has a gap at the Fermi level in HSE06.", "The remaining notes are on the crystal's structure and ground state.", "The magnetic order is undecided, since an order that lay near or below parallel spins in rougher runs has no final run on this structure.", "A distortion to a lower symmetry strains the crystal by up to 0.2%, which is averaged out in the structure that is given."]}, "run_times": {"this_property": ["HSE06 single point with band energies, 2 runs (10 atoms, 140 k-points, bands at 12 k-points, spin-polarised): 22 to 74 min each on 16 vCPUs (Intel Xeon).", "PBEsol+U single point, 4 runs (10 atoms, 24 k-points, spin-polarised): 7 to 68 s each on 4 vCPUs (AMD EPYC), summing to 2.0 min.", "PBEsol+U search for the lowest filling of the orbitals (10 atoms, 24 k-points, spin-polarised, light settings): 84 s on 4 vCPUs (AMD EPYC).", "Together these used 26 vCPU-hours."]}}